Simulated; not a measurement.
{"film": "amorphous Na₂Si₂O₅", "guest": "Sb", "method": "Plane-wave PAW DFT in our DFT code, at Γ, in fixed periodic cells with one added atom of the guest. Many starts were proposed by a learned potential, and r²SCAN found every structure here, with a cutoff of 330 eV, coarse grids and a held total spin. Energies are single points at those structures, with a free spin and the program's search for lower electronic states, in r²SCAN, r²SCAN+rVV10 and PBEsol at 570 eV, and in HSE06 and DD-PBE0 at 510 eV. (The cutoffs are smooth, and the program's warnings quote their upper ends, 10% higher.) Another method may prefer another site, spin or path than r²SCAN's. DD-PBE0 is PBE0 with 1/ε∞ of exact exchange, here 0.44. A full shell with a wide gap was tested for a magnetic state only in r²SCAN. There is no spin–orbit coupling, and no thermal or zero-point term. A cell's highest filled and lowest empty Kohn–Sham levels are given where they lie at the guest, shifted for its images, which can put them outside the gap.", "cells": "The film is modelled by 6 periodic cells, with no surface, which were chosen from 8 for a low energy, a wide gap and few dangling bonds. First the learned potential PET-MAD-S 1.6 quenched them from the melt at a median rate of about 70 K/ps, with springs to keep hot anions from pairing. r²SCAN, in an earlier build of our DFT code, then aged each by keeping whichever of over 100 local disturbances lowered it, and r²SCAN+rVV10 relaxed it to zero stress. This record uses 2 of them.", "check_against_measurements": "We found no measured energy of solution or charge level to check these against. Ten ions' bonds in silica, two silicate glasses and As₂Se₃ were a mean of 3.7% from those in X-ray absorption, and mostly too long, which missed our mark of 3%. The measured ions have compensating charges nearby, which these lack, and six are in a glass of another composition.", "known_errors": "Cells scatter by a median 0.14 eV, and in 10 trials another seed's first search moved the stablest energy by a mean of 0.15 eV (each about 6% of a typical one), and at worst by 0.65 eV. In cells four times as large, 9 energies at charge +1 moved by a mean of 0.02 eV (about 1%), 16 at +2 by 0.10 eV (2%), and 10 at higher charges by 0.25 eV (5%), and at worst by 0.53 eV. About a tenth of charged sites have a potential that is centred away from the guest, and can be further off. VASP's r²SCAN, at the same structures, differed from 21 energies of solution by a mean of 0.04 eV (1.5%). A search twice as hard found a site over 0.1 eV lower for 16 of 81 charges, and ended that much higher for 3. Real films have rarer and deeper sites, and other defects, than a few small cells do, and their density may differ.", "film_alone": {"atoms_in_a_cell": {"Na": 24, "O": 60, "Si": 24}, "density_g_per_cm3": 2.49, "r²SCAN_permittivity_at_Γ_as_a_median_of_three_cells": {"static": 5.92, "optical": 2.27}, "gap_at_Γ_eV": {"r²SCAN": 4.28, "r²SCAN+rVV10": 4.16, "PBEsol": 3.69, "HSE06": 5.36, "DD-PBE0": 8.0}}, "definitions": "An energy of solution is that of moving one atom from its own crystal (rhombohedral Sb, relaxed in each semilocal method on a dense mesh), or from the vacuum, to the lowest site found in a cell. Any electrons go to or from the middle of that method's gap. A real contact sets another Fermi level, and each eV higher adds the charge × 1 eV, so a negative energy needn't mean that the metal dissolves. A charge is the whole cell's, and needn't be the guest's oxidation state. Its images are corrected by Kumagai and Oba's scheme. Charges from −1 to +3 were tried. A learned potential relaxed over 100 starts in a cell, in its voids and its bonds, and at each charge r²SCAN relaxed the lowest few and some others. In cell 1 r²SCAN also started from low sites found there for Au, Pt and Ta. In cell 2 r²SCAN also started from low sites found there for Hf, Ga and Zn. The guest replaces no atom, so a slow reaction with the film could end lower. A charge has values only if r²SCAN leaves no loose electron, hole or spin in the film in at least half of the cells, though the film's own bonds may take up or give a pair of electrons. A level under 0 or over the gap lies in a band. Two of the film's atoms count as bonded up to 0.33 Å over their covalent radii's sum, unless both are Si, Ge, B or P and they share two or more N, O or C neighbours. A bond is listed as broken or made only if their distance also changes by over 0.5 Å, and a metal's contacts with metals, Si or Ge aren't listed.", "stablest_charge_at_mid-gap": {"r²SCAN": "+1", "r²SCAN+rVV10": "+1", "PBEsol": "+1", "HSE06": "+2", "DD-PBE0": "+3"}, "its_mean_energy_of_solution_eV": {"from_its_crystal": {"r²SCAN": 1.73, "r²SCAN+rVV10": 1.52, "PBEsol": 1.78}, "from_the_free_atom": {"r²SCAN": -0.81, "r²SCAN+rVV10": -1.27, "PBEsol": -1.32, "HSE06": -0.99, "DD-PBE0": -1.73}}, "references'_moments_μB": {"the_free_atom": 3.0}, "mean_charge_levels_over_the_valence_edge_eV": {"r²SCAN": {"+3/+2": 1.62, "+2/+1": 2.01, "+1/0": 2.88, "0/−1": 3.35}, "r²SCAN+rVV10": {"+3/+2": 1.59, "+2/+1": 2.02, "+1/0": 2.86, "0/−1": 3.32}, "PBEsol": {"+3/+2": 1.51, "+2/+1": 1.79, "+1/0": 2.78, "0/−1": 2.96}, "HSE06": {"+3/+2": 2.55, "+2/+1": 2.79, "+1/0": 3.8, "0/−1": 4.16}, "DD-PBE0": {"+3/+2": 4.13, "+2/+1": 4.44, "+1/0": 5.34, "0/−1": 5.8}}, "methods_agree_on": {"the_stablest_charge": false, "the_sign_from_its_crystal": true, "the_sign_from_the_free_atom": true}, "by_charge": {"−1": {"mean_from_its_crystal_eV": {"r²SCAN": 3.68, "r²SCAN+rVV10": 3.54, "PBEsol": 3.84}, "mean_from_the_free_atom_eV": {"r²SCAN+rVV10": 0.75, "PBEsol": 0.74, "HSE06": 1.71, "DD-PBE0": 1.97}, "r²SCAN_lowest_sites": {"cell 2": {"from_its_crystal_eV": 3.65, "charge_correction_in_that_eV": 0.34, "film's_bonds_changed": {"broken": {"Na–O": 7}, "made": {"Na–O": 4}}, "neighbours_Å": "O 2.23, Na 2.94, Na 3.00, Na 3.03", "guest's_Bader_charge_e": -0.7, "cell's_moment_μB": 0, "highest_filled_level": {"over_the_film's_valence_edge_eV": 3.7, "share_on_the_guest": 0.59}, "atoms_within_3.6_Å_of_the_guest_xyz": "O -1.27 0.98 1.56; Na 1.17 -0.50 2.65; Na -1.13 -0.45 -2.74; Na -0.28 2.89 0.81; Na 1.09 1.87 -2.13; Si -2.17 -0.18 2.20; O 3.24 -0.59 0.52; O -3.11 -0.96 1.09; O 1.94 -0.06 -2.84; O -0.58 -3.54 -0.32"}}}, "0": {"mean_from_its_crystal_eV": {"r²SCAN": 2.47, "r²SCAN+rVV10": 2.3, "PBEsol": 2.72}, "mean_from_the_free_atom_eV": {"r²SCAN": -0.07, "r²SCAN+rVV10": -0.49, "PBEsol": -0.38, "HSE06": 0.24, "DD-PBE0": 0.18}, "r²SCAN_lowest_sites": {"cell 1": {"film's_bonds_changed": {"broken": {"Na–O": 4}, "made": {"Na–O": 5}}, "neighbours_Å": "O 2.12, Na 2.97, Na 3.17, Na 3.17, Na 3.31, Na 3.48", "guest's_Bader_charge_e": -0.05, "cell's_moment_μB": 1.0, "guest's_Hirshfeld_moment_μB": 0.69, "highest_filled_level": {"over_the_film's_valence_edge_eV": 2.47, "share_on_the_guest": 0.59}, "lowest_empty_level": {"over_the_film's_valence_edge_eV": 3.29, "share_on_the_guest": 0.59}}, "cell 2": {"from_its_crystal_eV": 2.38, "film's_bonds_changed": {"broken": {"Na–O": 6}, "made": {"Na–O": 3}}, "neighbours_Å": "O 2.13, Na 3.05, Na 3.06, Na 3.12", "guest's_Bader_charge_e": -0.03, "cell's_moment_μB": 1.0, "guest's_Hirshfeld_moment_μB": 0.71, "highest_filled_level": {"over_the_film's_valence_edge_eV": 2.17, "share_on_the_guest": 0.62}, "lowest_empty_level": {"over_the_film's_valence_edge_eV": 3.2, "share_on_the_guest": 0.6}, "atoms_within_3.6_Å_of_the_guest_xyz": "O -1.26 0.81 1.52; Na 1.05 -0.65 2.79; Na 0.95 1.85 -2.24; Na -0.43 2.92 0.86; Na -1.27 -0.62 -2.78; O 2.99 -0.72 0.67; Si -2.25 -0.30 2.17; O 1.68 -0.17 -2.73; O -3.12 -1.06 1.00; O 2.42 1.26 2.24"}}}, "+1": {"mean_from_its_crystal_eV": {"r²SCAN": 1.73, "r²SCAN+rVV10": 1.52, "PBEsol": 1.78}, "mean_from_the_free_atom_eV": {"r²SCAN": -0.81, "r²SCAN+rVV10": -1.27, "PBEsol": -1.32, "HSE06": -0.88, "DD-PBE0": -1.17}, "r²SCAN_lowest_sites": {"cell 1": {"charge_correction_in_that_eV": 0.13, "film's_bonds_changed": {"broken": {"Na–O": 7}, "made": {"Na–O": 7}}, "neighbours_Å": "O 2.05, O 2.12, Na 3.13, Na 3.14, Na 3.48", "guest's_Bader_charge_e": 0.63, "cell's_moment_μB": 0, "highest_filled_level": {"over_the_film's_valence_edge_eV": 1.93, "share_on_the_guest": 0.62}}, "cell 2": {"from_its_crystal_eV": 1.89, "charge_correction_in_that_eV": 0.18, "film's_bonds_changed": {"broken": {"Na–O": 4}, "made": {"Na–O": 4}}, "neighbours_Å": "O 2.14, O 2.15, Na 2.93, Na 3.16", "guest's_Bader_charge_e": 0.66, "cell's_moment_μB": 0, "highest_filled_level": {"over_the_film's_valence_edge_eV": 1.54, "share_on_the_guest": 0.61}, "lowest_empty_level": {"over_the_film's_valence_edge_eV": 3.47, "share_on_the_guest": 0.49}, "atoms_within_3.6_Å_of_the_guest_xyz": "O 1.59 -0.34 -1.39; O -1.08 1.05 -1.54; O -0.99 0.33 2.69; Na -1.64 -1.24 -2.08; Na 2.62 1.26 -0.34; Na -0.28 2.38 2.06; Si 1.54 -0.68 -2.96; Si -1.88 2.44 -1.55"}}}, "+2": {"mean_from_its_crystal_eV": {"r²SCAN": 1.86, "r²SCAN+rVV10": 1.59, "PBEsol": 1.84}, "mean_from_the_free_atom_eV": {"r²SCAN": -0.68, "r²SCAN+rVV10": -1.2, "PBEsol": -1.26, "HSE06": -0.99, "DD-PBE0": -1.6}, "r²SCAN_lowest_sites": {"cell 1": {"charge_correction_in_that_eV": 0.84, "film's_bonds_changed": {"broken": {"Na–O": 20, "Si–O": 1}, "made": {"Na–O": 20, "Si–O": 1}}, "neighbours_Å": "O 2.04, O 2.21, O 2.23, Na 3.19", "guest's_Bader_charge_e": 1.37, "cell's_moment_μB": 1.0, "guest's_Hirshfeld_moment_μB": 0.67, "highest_filled_level": {"over_the_film's_valence_edge_eV": 0.79, "share_on_the_guest": 0.58}, "lowest_empty_level": {"over_the_film's_valence_edge_eV": 2.42, "share_on_the_guest": 0.58}, "atoms_within_3.6_Å_of_the_guest_xyz": "O -0.42 1.92 -0.54; O -2.19 -0.08 -0.29; O 2.11 0.72 -0.03; O -0.36 -2.70 0.01; Si -2.94 0.33 1.08; Si -0.03 2.45 -2.02; Na 0.25 0.49 3.14; O -2.05 0.45 2.41; Na 1.28 -2.63 -1.42; Si 2.51 2.05 -0.82; Na -2.36 -2.33 -0.92; O 1.60 2.13 -2.25"}, "cell 2": {"from_its_crystal_eV": 2.32, "charge_correction_in_that_eV": 0.85, "film's_bonds_changed": {"broken": {"Na–O": 10, "Si–O": 1}, "made": {"Na–O": 9, "Si–O": 1}}, "neighbours_Å": "O 2.04, O 2.13, O 2.22, Na 3.58", "guest's_Bader_charge_e": 1.32, "cell's_moment_μB": 1.0, "guest's_Hirshfeld_moment_μB": 0.63, "highest_filled_level": {"over_the_film's_valence_edge_eV": 0.8, "share_on_the_guest": 0.53}, "lowest_empty_level": {"over_the_film's_valence_edge_eV": 2.42, "share_on_the_guest": 0.54}, "atoms_within_3.6_Å_of_the_guest_xyz": "O -0.28 -1.80 -0.91; O -1.81 0.80 -0.80; O 2.11 -0.53 -0.44; Na 1.84 1.31 -1.99; O 0.27 3.10 -0.19; Si -2.60 -0.03 -1.93; Si -1.71 -2.66 -0.91; Na -1.91 2.70 0.43; Na 0.48 -3.15 1.31; Si 3.33 -0.75 0.56; O -2.87 -1.57 -1.38; Na 0.55 2.35 2.65"}}}, "+3": {"mean_from_its_crystal_eV": {"r²SCAN": 2.38, "r²SCAN+rVV10": 2.07, "PBEsol": 2.18}, "mean_from_the_free_atom_eV": {"r²SCAN": -0.16, "r²SCAN+rVV10": -0.72, "PBEsol": -0.92, "HSE06": -0.86, "DD-PBE0": -1.73}, "r²SCAN_lowest_sites": {"cell 1": {"charge_correction_in_that_eV": 2.16, "film's_bonds_changed": {"broken": {"Na–O": 12, "Si–O": 1}, "made": {"Na–O": 11, "Si–O": 1}}, "neighbours_Å": "O 2.05, O 2.08, O 2.14, O 2.24, Na 3.15", "guest's_Bader_charge_e": 1.99, "cell's_moment_μB": 0, "atoms_within_3.6_Å_of_the_guest_xyz": "O -0.29 1.77 -0.99; O -1.91 -0.26 -0.80; O 1.84 0.02 -1.09; O -0.04 -2.20 -0.42; O -2.04 0.40 1.76; Si -2.89 0.25 0.42; Na 0.77 0.15 3.06; Si 2.46 1.52 -1.33; O 2.56 -0.70 1.84; Si 0.02 -3.34 0.73; Si 0.03 2.35 -2.48; O 0.75 -2.72 2.07; Na 1.45 -2.50 -2.03"}, "cell 2": {"from_its_crystal_eV": 2.46, "charge_correction_in_that_eV": 2.24, "film's_bonds_changed": {"broken": {"Na–O": 10}, "made": {"Na–O": 7}}, "neighbours_Å": "O 1.93, O 1.96, O 2.04, Na 3.29", "guest's_Bader_charge_e": 1.98, "cell's_moment_μB": 0, "lowest_empty_level": {"over_the_film's_valence_edge_eV": 2.39, "share_on_the_guest": 0.42}}}}}, "doubts": ["The cells are too small for a higher charge, which may be stabler."], "run_times": ["the guest's starting places, by geometry alone, 2 runs: 11 s each on 4 vCPUs (AMD EPYC 9755).", "relaxations with a learned potential, and not DFT, 20 runs (109 atoms): 5 to 44 s each on one shared H100.", "relaxations at each charge, in r²SCAN at the searches' cutoff, in our DFT code, 2 runs (109 atoms): 181 s each on one H100.", "relaxations at each charge, in r²SCAN at the searches' cutoff, in our DFT code, 10 runs (109 atoms): 189 to 730 s each on 4 vCPUs (AMD EPYC 9755).", "relaxations of the film with the guest taken out, in r²SCAN at the searches' cutoff, in our DFT code, 4 runs (108 atoms): 248 to 484 s each on 4 vCPUs (AMD EPYC 9755).", "single points in r²SCAN, with the search for lower states, in our DFT code, 4 runs (108 atoms): 58 to 262 s each on 8 vCPUs (AMD EPYC 9755).", "single points in r²SCAN, then r²SCAN+rVV10, then PBEsol, with the search for lower states, in our DFT code, 12 runs (108 to 109 atoms): 43 to 261 s each on 8 vCPUs (AMD EPYC, AMD EPYC 9755).", "single points in HSE06, then DD-PBE0, with the search for lower states, in our DFT code, 2 runs (108 atoms): 13 to 14 s each on one H200.", "single points in HSE06, then DD-PBE0, with the search for lower states, in our DFT code, 10 runs (109 atoms): 14 to 42 s each on one H100.", "the free atom in r²SCAN, in our DFT code (1 atoms): 38 s on 8 vCPUs (AMD EPYC).", "the free atom in r²SCAN+rVV10, in our DFT code (1 atoms): 64 s on 8 vCPUs (AMD EPYC).", "the free atom in PBEsol, in our DFT code (1 atoms): 25 s on 8 vCPUs (AMD EPYC).", "the free atom in HSE06, in our DFT code (1 atoms): 30 s on 8 vCPUs (AMD EPYC).", "the free atom in DD-PBE0, in our DFT code (1 atoms): 94 s on 8 vCPUs (Intel Xeon).", "the guest's own crystal, relaxed in r²SCAN, in our DFT code (2 atoms): 23 s on 8 vCPUs (AMD EPYC).", "the guest's own crystal, relaxed in r²SCAN+rVV10, in our DFT code (2 atoms): 21 s on 8 vCPUs (AMD EPYC).", "the guest's own crystal, relaxed in PBEsol, in our DFT code (2 atoms): 15 s on 8 vCPUs (AMD EPYC)."]}